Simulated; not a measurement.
{"title": "On ZnF₂(110), AlCl(CH₃)₂ hands one CH₃ to one Zn atom, and leaves with one of the surface's halogen atoms", "sort": "barrier of a ligand exchange", "process": "A model of a step in thermal atomic layer etching. Materials and reagents are varied systematically, so this pair needn't be a known or workable etch.", "equation": "F* + AlCl(CH₃)₂ → CH₃* + AlFCl(CH₃)", "notation": "A star marks what is bound to the surface. Each gas is the one written molecule, though some would condense or form dimers, as those of Al and Ga do strongly.", "surface": "ZnF₂(110). The reacting atom is one of the top Zn atoms, chosen for its low coordination. It starts with 5 F as neighbours, of which no F is terminal. Only paths that hand the ligand to that atom were searched.", "series": [{"series": "On fluorides and fluorinated surfaces, AlCl(CH₃)₂ hands one CH₃ to a metal atom, and leaves with one of the surface's halogen atoms", "what_changes": "the surface", "here": "ZnF₂(110)"}, {"series": "On surfaces of ZnF₂, AlCl(CH₃)₂ hands one CH₃ to a metal atom, and leaves with one of the surface's halogen atoms", "what_changes": "the face or the site", "here": "ZnF₂(110)"}, {"series": "On the (110) face of a rutile difluoride, AlCl(CH₃)₂ hands one CH₃ to a metal atom, and leaves with one of the surface's halogen atoms", "what_changes": "the compound", "here": "ZnF₂"}, {"series": "On ZnF₂(110), a reagent hands one CH₃ to one Zn atom, and leaves with one of the surface's halogen atoms", "what_changes": "the reagent", "here": "AlCl(CH₃)₂"}, {"series": "On ZnF₂(110), a compound of Al hands one CH₃ to one Zn atom, and leaves with one of the surface's halogen atoms", "what_changes": "the ligands that stay", "here": "AlCl(CH₃)₂"}, {"series": "On ZnF₂(110), AlCl(CH₃)₂ hands one CH₃ after another to one Zn atom", "what_changes": "the number that the atom has already", "here": 0}], "method": {"slab": "The slab was cut from the crystal, at r²SCAN+rVV10's lattice, as a stoichiometric and nonpolar one whose ending the learned potential PET-MAD chose. Both its sides were relaxed in r²SCAN+rVV10 before its lowest atoms were held. For this record DFT relaxed all but the 40 held atoms of the slab's 144 (Zn₄₈F₉₆), in a periodic cell of 13.24 by 14.13 Å at 62° (1.65 nm²) that is 25 Å high.", "dft": "Plane-wave PAW DFT, with a cutoff of 570 eV (around which the plane waves fade out), the Γ point alone, Gaussian smearing of 0.02 eV and a dipole correction. Each gas is one molecule in a box, at the same cutoff. Structures were converged on r²SCAN+rVV10's own forces, to 0.03 eV/Å unless a doubt says otherwise, by our optimiser, in which a learned potential only chooses the next point. Each energy is then a single point with a search for lower electronic states, magnetic ones included. The values in HSE06-D3(BJ), rev-vdW-DF2, RPBE and ωB97M-V are such single points on r²SCAN+rVV10's structures, and not those methods' own minima or saddles. RPBE has no dispersion term, so can put a state that dispersion binds, as it does a large adsorbed molecule, far too high.", "search": "Paths were searched with the potential PET-MAD (PET-MAD-S 1.6, learned from r²SCAN without spin), with D3(BJ) added. From 32 choices of reacting atoms it relaxed 205 poses with the bonds half made, tried to climb from 44 of them to saddles, and drove the bonds from 20 other starts, and found 26 paths, repeats included. The choices were of these sorts: Al goes to a bridging F that isn't bonded to that Zn atom; Al goes to a bridging F of the same Zn atom. 6 of the lowest paths were then tried in DFT. The record gives one that runs downhill from the gas if there is one, and otherwise the lowest, preferring those without side reactions. Each saddle has a negative curvature in DFT, and was followed down on both sides. A lower path, or another reaction altogether, may exist. Any barrier between the gas and the path's start wasn't searched for in DFT. Where a path's products lie above its saddle, it was ranked mostly by their energy in the potential. The potential also searched for deeper bound states, from about 30 starts in which the ligand had already passed.", "zero_point_terms": "They are harmonic, from the vibrations of 9 atoms at and around the reacting bonds, with all the others held. None is given for a value whose free molecule isn't wholly among those atoms.", "warnings": "The optimiser's points go through the program's interface for dynamics, which can warn of a trajectory's energy whenever the search jumps to an unrelated structure. A real change of electronic state at a given structure shows against its single point, and is then listed as a doubt."}, "known_errors": ["This sort missed our check against the temperatures at which chlorosilanes begin to exchange Cl for F on fluoride powders, which tests only an order. Over 14 cases, the path's highest point over the free reagent in r²SCAN+rVV10 put 16 of 22 like pairs (73%) in the measured order, where the mark was 75% and chance gives 50%. No other reagent or sort of surface was tested. Si(CH₃)₄, which doesn't react, lay above SiCl₄ on 5 of the 5 fluorides that have both values, where the mark was 5 of 6. No single step's measured barrier was found.", "A search with twice the effort and another seed led DFT to a highest saddle or a product over 0.1 eV lower in 8 of 28 repeated cases (by up to 1.19 eV), and to another sort of outcome in 3. On bare oxides alone, it found a lower one in 4 of 7. A finer k-mesh changed 14 cases' energies by 0.003 eV on average (0.4% of their mean size), and by at most 0.01.", "Molecules and crystals passed our check of the changes between like cases, against measured or tabulated enthalpies, which include the vibrations that these energies lack. r²SCAN+rVV10's mean errors, with their shares of the enthalpies' mean size, were 0.17 eV (5%) for 19 sublimations of halides, 0.10 eV (9%) for 13 gaseous dimers and adducts, 0.31 eV (33%) for 9 gas reactions that each exchange two to four F for Cl (half of it from InF₃ alone) and 0.33 eV (35%) for 4 reactions that form gaseous acetylacetonates. In the first two groups its values mostly lie above the enthalpies. On r²SCAN+rVV10's structures the four shares were 4, 8, 50 and 52% in HSE06-D3(BJ); 11, 10, 39 and 46% in rev-vdW-DF2; 43, 42, 41 and 53% in RPBE; 4, 5, 35 and 24% in ωB97M-V.", "Energies are electronic ones, extrapolated to no smearing, with no zero-point, thermal or entropy terms and no spin–orbit coupling. They hold for this slab and coverage, and the slab's size wasn't varied for this case."], "reacting_bonds": {"site_and_mechanism": "Al goes to a bridging F that isn't bonded to that Zn atom", "bonds_to_form": ["C151–Zn43", "Al145–F131"], "bonds_to_break": ["Al145–C151"], "bonds_free_to_break_or_stay": ["F131–Zn24", "F131–Zn26"]}, "outcome": "One saddle was found on the path. This path's largest rise is from the path's start to the products apart. Off this path, a larger rise is the leaving molecule's desorption (with any later settling of the surface), after the exchange, from the most strongly bound state that a separate search found.", "values": [{"quantity": "barrier", "definition": "The energy of the saddle less that of the path's start.", "eV": {"r²SCAN+rVV10": 0.04, "HSE06-D3(BJ)": 0.05, "rev-vdW-DF2": 0.02, "RPBE": 0.07, "ωB97M-V": 0.05}, "agreement": "The slab's 4 methods with dispersion span 0.03 eV.", "zero_point_term_to_add_eV": {"r²SCAN+rVV10": -0.01}}, {"quantity": "saddle's energy from the gas", "definition": "The energy of the saddle less that of the reactants apart. It's negative where the saddle lies below the gas's level.", "eV": {"r²SCAN+rVV10": -2.2, "HSE06-D3(BJ)": -1.94, "rev-vdW-DF2": -1.76, "RPBE": -0.32, "ωB97M-V": -2.08}, "agreement": "The slab's 4 methods with dispersion agree on the sign, and span 0.44 eV, or 20% of r²SCAN+rVV10's value. RPBE, without dispersion, has the same sign as r²SCAN+rVV10."}, {"quantity": "reverse barrier", "definition": "The energy of the saddle less that of the path's end.", "eV": {"r²SCAN+rVV10": 0.0, "HSE06-D3(BJ)": 0.0, "rev-vdW-DF2": 0.03, "RPBE": 0.04, "ωB97M-V": 0.0}, "agreement": "The slab's 4 methods with dispersion span 0.03 eV.", "zero_point_term_to_add_eV": {"r²SCAN+rVV10": -0.01}}, {"quantity": "largest rise", "definition": "Each method's own largest rise from one state to a later one, between the reactants and the products, among the path's states that it calculated. In r²SCAN+rVV10 it's from the path's start to the products apart.", "eV": {"r²SCAN+rVV10": 2.56, "HSE06-D3(BJ)": 2.31, "rev-vdW-DF2": 1.92, "RPBE": 0.66, "ωB97M-V": 2.5}, "agreement": "The slab's 4 methods with dispersion span 0.64 eV, or 25% of r²SCAN+rVV10's value."}, {"quantity": "adsorption energy", "definition": "The energy of the path's start less that of the reactants apart. It's negative where the gas binds. That state is a chemically bound adduct, with Al145–F130 formed. Only places near the reacting sites were searched.", "eV": {"r²SCAN+rVV10": -2.24, "HSE06-D3(BJ)": -2.0, "rev-vdW-DF2": -1.77, "RPBE": -0.4, "ωB97M-V": -2.13}, "agreement": "The slab's 4 methods with dispersion agree on the sign, and span 0.47 eV, or 21% of r²SCAN+rVV10's value. RPBE, without dispersion, has the same sign as r²SCAN+rVV10."}, {"quantity": "reaction energy", "definition": "The energy of the products apart less that of the reactants apart. It's negative where the step releases energy. The surface after was relaxed from this path's end, and may not be in its lowest form.", "eV": {"r²SCAN+rVV10": 0.32, "HSE06-D3(BJ)": 0.31, "rev-vdW-DF2": 0.13, "RPBE": 0.26, "ωB97M-V": 0.37}, "agreement": "The slab's 4 methods with dispersion agree on the sign, and span 0.24 eV, or 75% of r²SCAN+rVV10's value. RPBE, without dispersion, has the same sign as r²SCAN+rVV10."}, {"quantity": "reaction energy before anything leaves", "definition": "The energy of the path's end less that of the reactants apart.", "eV": {"r²SCAN+rVV10": -2.21, "HSE06-D3(BJ)": -1.95, "rev-vdW-DF2": -1.79, "RPBE": -0.36, "ωB97M-V": -2.08}, "agreement": "The slab's 4 methods with dispersion agree on the sign, and span 0.42 eV, or 19% of r²SCAN+rVV10's value. RPBE, without dispersion, has the same sign as r²SCAN+rVV10."}, {"quantity": "desorption energy of what leaves", "definition": "The energy of the products apart less that of the path's end. It includes the surface's relaxation afterwards, and no barrier to it was searched for.", "eV": {"r²SCAN+rVV10": 2.52, "HSE06-D3(BJ)": 2.26, "rev-vdW-DF2": 1.92, "RPBE": 0.63, "ωB97M-V": 2.45}, "agreement": "The slab's 4 methods with dispersion agree on the sign, and span 0.60 eV, or 24% of r²SCAN+rVV10's value. RPBE, without dispersion, has the same sign as r²SCAN+rVV10."}, {"quantity": "reaction energy once the surface has settled", "definition": "The same equation's energy, with the surface after in the lowest form that a separate search found for the ligand on that atom. It was relaxed by DFT, at a cutoff of 570 eV throughout, and no path to it was calculated. This record's doubts don't cover that form. In that form the metal atom has moved by 1.6 Å, and the value includes that.", "eV": {"r²SCAN+rVV10": 0.18, "rev-vdW-DF2": -0.2, "RPBE": -0.49, "HSE06-D3(BJ)": 0.05, "ωB97M-V": 0.16}, "agreement": "The slab's 4 methods with dispersion disagree on the sign, and span 0.38 eV, at least twice the size of r²SCAN+rVV10's value. RPBE, without dispersion, has the opposite sign to r²SCAN+rVV10."}, {"quantity": "energy of the deepest bound state that a separate search found", "definition": "From the reactants apart. The potential proposed it, and DFT relaxed it. The way into it wasn't calculated. In it the exchange is done, and the molecule that is to leave is still adsorbed. It has the bonds Zn27–F131 1.97, Zn43–C151 1.95, Zn48–Cl146 2.27, F131–Al145 1.79, F134–Al145 1.85, F135–Al145 1.91, Al145–Cl146 2.39 and Al145–C147 1.93 Å.", "eV": {"r²SCAN+rVV10": -2.69, "HSE06-D3(BJ)": -2.42, "rev-vdW-DF2": -2.34, "RPBE": -1.0, "ωB97M-V": -2.54}, "agreement": "The slab's 4 methods with dispersion agree on the sign, and span 0.35 eV, or 13% of r²SCAN+rVV10's value. RPBE, without dispersion, has the same sign as r²SCAN+rVV10."}, {"quantity": "rise from that state", "definition": "The energy of the leaving gas and the surface after the step, less that state's. It is the leaving molecule's desorption (with any later settling of the surface), after the exchange, from the most strongly bound state that a separate search found. It matters only if the molecule reaches that state. The other values count from the path's own states.", "eV": {"r²SCAN+rVV10": 3.01, "HSE06-D3(BJ)": 2.74, "rev-vdW-DF2": 2.47, "RPBE": 1.26, "ωB97M-V": 2.91}, "agreement": "The slab's 4 methods with dispersion span 0.54 eV, or 18% of r²SCAN+rVV10's value."}], "notes": ["Where two minima follow each other on the path, the saddle between them wasn't located. They can differ in conformation or in bonding.", "The bond Al145–F131 is already made at the path's start, so the reagent is chemically bound there, and any barrier to that bond's forming is unknown.", "No rate is given, since the barrier or the vibrations that were calculated don't support one."], "states": {"about": "All of these are r²SCAN+rVV10's, unless a key names another method. An atom's number is its place in the cell, and a bonded neighbour is any atom within about 1.3 times the sum of the covalent radii, which at a saddle can be a mere contact. Energies count from the surface before the step, with any arriving gas far away. An imaginary wavenumber is from DFT's curvature along a direction that the optimiser's model gave, so its size is a lower limit. Stiff vibrations are the harmonic ones above 1300 cm⁻¹, of the atoms around the reacting bonds alone. A slab's gap and edges are those of the whole thin slab at its k-points, surface states and underside included, so they aren't the material's own. Where a molecule has no bound empty level, its LUMO is a state of its box. The dipole is the whole cell's, and is positive where its positive end is on top.", "in_order": [{"state": "the surface before the step", "is": "a minimum", "lengths_Å": {"F131–Zn24": 1.93, "F131–Zn26": 1.93}, "bonded_neighbours_Å": {"Zn24": "F131 1.93, F130 1.93, F100 2.08, F99 2.09, F98 2.12, F101 2.12", "Zn26": "F132 1.93, F131 1.93, F103 2.08, F102 2.09, F101 2.12, F116 2.12", "Zn43": "F87 1.96, F100 2.00, F97 2.00, F120 2.00, F123 2.00", "F131": "Zn24 1.93, Zn26 1.93"}, "bader_charges_e": {"Zn24": 1.52, "Zn26": 1.52, "Zn43": 1.52, "F131": -0.75}, "gap_eV": {"r²SCAN+rVV10": 3.8, "HSE06-D3(BJ)": 5.56}, "band_edges_from_the_vacuum_eV": {"r²SCAN+rVV10": {"highest_filled": -8.33, "lowest_empty": -4.53}, "HSE06-D3(BJ)": {"highest_filled": -9.63, "lowest_empty": -4.06}}, "dipole_e_Å": -0.01}, {"state": "the arriving gas", "is": "a molecule of AlC₂H₆Cl", "lengths_Å": {"Al145–C151": 1.94}, "stiff_vibrations_per_cm": [1443, 1443, 3023, 3087, 3108], "bonded_neighbours_Å": {"Al145": "C151 1.94, C147 1.94, Cl146 2.11", "C151": "H152 1.09, H153 1.09, H154 1.09, Al145 1.94"}, "bader_charges_e": {"Al145": 2.36, "C151": -0.77}, "homo_lumo_gap_eV": {"r²SCAN+rVV10": 5.82, "HSE06-D3(BJ)": 6.49}}, {"state": "the path's start", "is": "a minimum", "energy_eV": -2.24, "lengths_Å": {"C151–Zn43": 2.1, "Al145–F131": 1.92, "Al145–C151": 2.18, "F131–Zn24": 2.05, "F131–Zn26": 2.27}, "stiff_vibrations_per_cm": [1441, 1450, 2962, 3027, 3086], "bonded_neighbours_Å": {"Zn24": "F98 1.96, F101 1.96, F99 2.03, F100 2.03, F131 2.05, F130 2.10", "Zn26": "F132 1.90, F103 1.99, F101 2.04, F102 2.07, F116 2.13, F131 2.27", "Zn43": "F123 2.04, F100 2.09, F97 2.11, F120 2.11, F87 2.13, C151 2.10", "F131": "Al145 1.92, Zn24 2.05, Zn26 2.27", "Al145": "F130 1.88, F131 1.92, C147 1.94, C151 2.18, Cl146 2.36", "C151": "H152 1.09, H154 1.10, H153 1.10, Zn43 2.10, Al145 2.18"}, "bader_charges_e": {"Zn24": 1.52, "Zn26": 1.53, "Zn43": 1.41, "F131": -0.85, "Al145": 2.5, "C151": -0.71, "sum over the atoms from the gas": 0.42}, "gap_eV": {"r²SCAN+rVV10": 2.64, "HSE06-D3(BJ)": 3.75}, "dipole_e_Å": 0.02, "other_bonds_since_the_reactants": "Zn44–Cl146 and F130–Al145 formed"}, {"state": "intermediate 1", "is": "a minimum", "energy_eV": -2.23, "lengths_Å": {"C151–Zn43": 2.06, "Al145–F131": 1.96, "Al145–C151": 2.23, "F131–Zn24": 2.07, "F131–Zn26": 2.16}, "other_bonds_since_the_reactants": "Zn44–Cl146, F100–Al145 and F130–Al145 formed"}, {"state": "the saddle", "is": "a saddle", "energy_eV": -2.2, "lengths_Å": {"C151–Zn43": 1.99, "Al145–F131": 1.86, "Al145–C151": 2.63, "F131–Zn24": 2.14, "F131–Zn26": 2.18}, "angles_deg": {"Al145–C151–Zn43": 85, "C151–Al145–F131": 164, "Zn24–F131–Al145": 88, "Zn26–F131–Al145": 144}, "imaginary_wavenumber_per_cm": 49, "stiff_vibrations_per_cm": [1449, 1467, 3001, 3065, 3126], "bonded_neighbours_Å": {"Zn24": "F101 1.93, F98 1.94, F99 2.00, F130 2.09, F100 2.10, F131 2.14", "Zn26": "F132 1.91, F103 2.00, F101 2.06, F102 2.07, F116 2.11, F131 2.18", "Zn43": "C151 1.99, F123 2.06, F120 2.08, F87 2.18, F97 2.23, F100 2.30", "F131": "Al145 1.86, Zn24 2.14, Zn26 2.18", "Al145": "F131 1.86, F130 1.89, F100 1.97, C147 1.94, Cl146 2.34", "C151": "H154 1.09, H152 1.09, H153 1.10, Zn43 1.99"}, "bader_charges_e": {"Zn24": 1.51, "Zn26": 1.53, "Zn43": 1.27, "F131": -0.85, "Al145": 2.51, "C151": -0.5}, "gap_eV": {"r²SCAN+rVV10": 2.55, "HSE06-D3(BJ)": 3.64}, "dipole_e_Å": -0.07, "other_bonds_since_the_reactants": "Zn44–Cl146, F100–Al145 and F130–Al145 formed"}, {"state": "the path's end", "is": "a minimum", "energy_eV": -2.21, "lengths_Å": {"C151–Zn43": 1.97, "Al145–F131": 1.82, "Al145–C151": 2.87, "F131–Zn24": 2.2, "F131–Zn26": 2.17}, "stiff_vibrations_per_cm": [1454, 1464, 3006, 3069, 3127], "bonded_neighbours_Å": {"Zn24": "F101 1.93, F98 1.93, F99 2.00, F130 2.08, F100 2.10, F131 2.20", "Zn26": "F132 1.91, F103 2.00, F101 2.07, F102 2.07, F116 2.10, F131 2.17", "Zn43": "C151 1.97, F123 2.06, F120 2.08, F87 2.19, F97 2.27", "F131": "Al145 1.82, Zn26 2.17, Zn24 2.20", "Al145": "F131 1.82, F130 1.88, F100 1.95, C147 1.94, Cl146 2.33", "C151": "H154 1.09, H152 1.09, H153 1.10, Zn43 1.97"}, "bader_charges_e": {"Zn24": 1.51, "Zn26": 1.53, "Zn43": 1.24, "F131": -0.85, "Al145": 2.51, "C151": -0.42}, "gap_eV": {"r²SCAN+rVV10": 2.41, "HSE06-D3(BJ)": 3.49}, "dipole_e_Å": -0.07, "other_bonds_since_the_reactants": "Zn44–Cl146, F100–Al145 and F130–Al145 formed"}, {"state": "the surface after the step", "is": "a minimum", "lengths_Å": {"C151–Zn43": 1.94}, "stiff_vibrations_per_cm": [1448, 1452, 3029, 3102, 3133], "bonded_neighbours_Å": {"Zn24": "F130 1.91, F100 1.93, F98 1.97, F101 2.05, F99 2.06", "Zn26": "F132 1.91, F101 1.97, F116 1.97, F103 2.01, F102 2.06", "Zn43": "C151 1.94, F120 2.10, F123 2.17, F87 2.18, F97 2.23", "C151": "H152 1.09, H154 1.09, H153 1.09, Zn43 1.94"}, "bader_charges_e": {"Zn24": 1.51, "Zn26": 1.51, "Zn43": 1.18, "C151": -0.33}, "gap_eV": {"r²SCAN+rVV10": 1.89, "HSE06-D3(BJ)": 2.89}, "band_edges_from_the_vacuum_eV": {"r²SCAN+rVV10": {"highest_filled": -6.44, "lowest_empty": -4.55}, "HSE06-D3(BJ)": {"highest_filled": -7.0, "lowest_empty": -4.11}}, "dipole_e_Å": -0.04, "other_bonds_since_the_reactants": "Zn43–F100 parted"}, {"state": "the leaving gas", "is": "a molecule of AlCH₃ClF", "lengths_Å": {"Al145–F131": 1.64}, "bonded_neighbours_Å": {"F131": "Al145 1.64", "Al145": "F131 1.64, C147 1.92, Cl146 2.09"}, "bader_charges_e": {"F131": -0.89, "Al145": 2.44}, "homo_lumo_gap_eV": {"r²SCAN+rVV10": 6.89, "HSE06-D3(BJ)": 7.41}}]}, "structures": {"about": "Positions in Å of the reacting groups and the atoms that hold them, with the vacuum along +z. The minima and saddles are r²SCAN+rVV10's. The slab is periodic in its plane, so two bonded atoms may be printed a cell apart.", "the path's start": "Zn24 13.37 7.80 13.48; Zn26 13.24 10.93 13.98; Zn43 10.06 6.27 14.09; Zn44 9.92 9.39 13.94; F87 9.90 6.20 11.97; F97 11.28 4.59 13.75; F98 13.48 6.10 12.51; F99 15.33 7.79 14.01; F100 11.34 7.85 13.59; F101 13.48 9.51 12.54; F102 15.30 10.85 14.17; F103 11.27 11.00 13.71; F116 13.42 12.52 12.56; F120 8.76 4.61 14.02; F123 8.72 7.78 13.81; F130 13.01 6.46 15.05; F131 12.99 8.98 15.12; F132 13.20 12.44 15.15; Al145 11.95 7.66 16.03; Cl146 10.31 9.35 16.18; C147 12.78 7.61 17.79; H148 12.99 6.58 18.10; H149 13.72 8.15 17.80; H150 12.14 8.05 18.56; C151 10.36 6.18 16.17; H152 10.81 5.20 16.37; H153 9.27 6.02 16.08; H154 10.34 6.71 17.12", "the saddle": "Zn24 13.41 7.80 13.45; Zn26 13.23 10.96 13.98; Zn43 9.86 6.19 14.19; Zn44 9.83 9.43 13.96; F87 9.95 6.23 12.02; F97 11.27 4.53 13.73; F98 13.43 6.11 12.51; F99 15.34 7.80 13.99; F100 11.38 7.91 13.97; F101 13.42 9.50 12.53; F102 15.29 10.85 14.13; F103 11.24 11.01 13.74; F116 13.38 12.52 12.56; F120 8.66 4.54 13.81; F123 8.69 7.82 13.73; F130 13.04 6.51 15.05; F131 13.14 9.11 15.13; F132 13.19 12.46 15.15; Al145 11.98 7.85 15.85; Cl146 10.27 9.42 16.19; C147 12.53 7.61 17.69; H148 11.69 7.61 18.39; H149 13.09 6.68 17.85; H150 13.19 8.43 17.99; C151 10.15 5.97 16.15; H152 11.06 5.46 16.48; H153 9.34 5.24 16.28; H154 9.89 6.76 16.85", "the path's end": "Zn24 13.40 7.80 13.44; Zn26 13.23 10.98 13.97; Zn43 9.78 6.18 14.21; Zn44 9.83 9.43 13.97; F87 9.95 6.24 12.02; F97 11.27 4.53 13.74; F98 13.41 6.10 12.52; F99 15.32 7.81 13.98; F100 11.39 7.92 14.02; F101 13.40 9.50 12.54; F102 15.29 10.86 14.12; F103 11.24 11.01 13.77; F116 13.37 12.53 12.56; F120 8.63 4.52 13.72; F123 8.68 7.84 13.70; F130 13.05 6.55 15.07; F131 13.18 9.16 15.15; F132 13.20 12.47 15.16; Al145 12.04 7.92 15.86; Cl146 10.26 9.38 16.21; C147 12.52 7.62 17.72; H148 11.65 7.42 18.34; H149 13.22 6.79 17.84; H150 12.99 8.52 18.12; C151 10.03 5.89 16.14; H152 11.03 5.60 16.49; H153 9.41 5.00 16.30; H154 9.63 6.66 16.79", "the deeper bound state": "Zn24 13.31 7.64 13.69; Zn26 13.30 11.10 13.72; Zn27 16.63 9.36 13.92; Zn43 10.01 6.21 14.24; Zn48 16.56 6.23 14.00; F87 9.93 6.25 12.06; F97 11.24 4.53 13.76; F98 13.37 6.10 12.46; F99 15.27 7.87 13.93; F100 11.42 8.11 13.91; F101 13.38 9.44 12.70; F102 15.31 10.93 14.10; F103 11.26 10.97 13.93; F116 13.39 12.63 12.48; F120 8.62 4.55 13.98; F123 8.67 7.96 13.77; F130 13.25 6.25 15.02; F131 17.30 9.08 15.75; F132 13.21 12.44 15.08; F134 19.60 6.70 15.17; F135 19.69 9.18 15.09; Al145 18.65 7.96 16.12; Cl146 16.95 6.27 16.23; C147 19.31 8.09 17.92; H148 19.58 7.11 18.32; H149 20.21 8.72 17.99; H150 18.57 8.52 18.60; C151 9.99 6.47 16.17; H152 10.82 5.94 16.62; H153 9.05 6.09 16.58; H154 10.07 7.52 16.44"}, "run_times": ["search for a molecule's low forms with the learned potential OrbMol-v2, 2 runs (7 to 10 atoms): 16 to 21 s each on 8 vCPUs (AMD EPYC).", "search for the step's paths with the learned potential PET-MAD and D3(BJ) (154 atoms): 7,678 s on 16 vCPUs (Intel Xeon).", "r²SCAN+rVV10 relaxation, with the learned potential PET-MAD choosing the steps, 13 runs (144 to 154 atoms): 42 to 276 s each on 16 vCPUs (AMD EPYC, Intel Xeon).", "r²SCAN+rVV10 single point, with a search for lower electronic states, 17 runs (144 to 154 atoms): 64 to 177 s each on 16 vCPUs (AMD EPYC).", "r²SCAN+rVV10 relaxation of a molecule in the DFT code, with the learned potential PET-MAD choosing the steps, 3 runs (7 to 10 atoms): 19 to 35 s each on 8 vCPUs (AMD EPYC).", "r²SCAN+rVV10 single point of a molecule in the DFT code, with a search for lower electronic states, 5 runs (7 to 10 atoms): 25 to 54 s each on 8 vCPUs (AMD EPYC).", "r²SCAN+rVV10 search for saddles and their ends in the DFT code, with the learned potential PET-MAD choosing the steps (154 atoms): 2,838 s on 16 vCPUs (AMD EPYC).", "rev-vdW-DF2 single point of a molecule in the DFT code, with a search for lower electronic states, 4 runs (7 to 10 atoms): 18 to 37 s each on 8 vCPUs (AMD EPYC).", "RPBE single point of a molecule in the DFT code, with a search for lower electronic states, 4 runs (7 to 10 atoms): 11 to 24 s each on 8 vCPUs (AMD EPYC).", "HSE06-D3(BJ) single point of a molecule in the DFT code, with a search for lower electronic states, 4 runs (7 to 10 atoms): 24 to 42 s each on 8 vCPUs (AMD EPYC).", "ωB97M-V single point of a molecule in the DFT code, with a search for lower electronic states, 2 runs (7 to 10 atoms): 50 to 98 s each on 8 vCPUs (AMD EPYC).", "rev-vdW-DF2 single point, with a search for lower electronic states, 4 runs (144 to 154 atoms): 43 to 75 s each on 16 vCPUs (AMD EPYC).", "RPBE single point, with a search for lower electronic states, 4 runs (144 to 154 atoms): 31 to 165 s each on 16 vCPUs (AMD EPYC, Intel Xeon).", "HSE06-D3(BJ) single point, with a search for lower electronic states, 3 runs (144 to 147 atoms): 15 to 18 s each on one H200.", "ωB97M-V single point, with a search for lower electronic states, 2 runs (144 to 154 atoms): 37 to 52 s each on one H100.", "rev-vdW-DF2 single points on 4 structures in the DFT code, with a search for lower electronic states (154 atoms): 312 s on 16 vCPUs (AMD EPYC).", "RPBE single points on 4 structures in the DFT code, with a search for lower electronic states (154 atoms): 238 s on 16 vCPUs (Intel Xeon).", "HSE06-D3(BJ) single points on 4 structures in the DFT code, with a search for lower electronic states (154 atoms): 63 s on one H200.", "ωB97M-V single points on 4 structures in the DFT code, with a search for lower electronic states (154 atoms): 160 s on one H200.", "r²SCAN+rVV10 force constants by finite differences in the DFT code, 5 runs (144 to 154 atoms): 409 to 897 s each on 16 vCPUs (AMD EPYC, Intel Xeon).", "r²SCAN+rVV10 force constants by finite differences in the DFT code, 2 runs (7 to 10 atoms): 50 to 123 s each on 8 vCPUs (AMD EPYC).", "search for bound states with the learned potential PET-MAD and D3(BJ) (154 atoms): 564 s on 16 vCPUs (AMD EPYC).", "HSE06-D3(BJ) single point, with a search for lower electronic states (154 atoms): 25 s on one H100.", "ωB97M-V single point, with a search for lower electronic states, 2 runs (144 to 147 atoms): 44 to 51 s each on one H200.", "search for low forms with the learned potential PET-MAD and D3(BJ) (147 atoms): 1,971 s on 16 vCPUs (AMD EPYC).", "r²SCAN+rVV10 relaxation of a molecule in the DFT code, with the learned potential OrbMol-v2 choosing the steps, 2 runs (7 to 10 atoms): 19 to 20 s each on 16 vCPUs (AMD EPYC).", "a run of the DFT code that needed more memory, 2 runs (7 to 10 atoms): 33 to 47 s each on 8 vCPUs (AMD EPYC).", "ωB97M-V single point of a molecule in the DFT code, with a search for lower electronic states, 2 runs (7 to 10 atoms): 16 to 17 s each on one H200."]}